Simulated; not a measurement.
{"formula": "Li2Al2Si3O10·2H2O", "space_group": "Fdd2", "property": "band gap", "method": {"name": "HSE06, without phonons or spin–orbit coupling, but for the values that name the coupling", "program": "dft"}, "values": {"band_gap_eV": 6.71, "gap_type": "direct", "valence_top_at": "Γ", "conduction_bottom_at": "Γ", "least_direct_gap_eV": 6.71, "band_gap_with_spin_orbit_eV": 6.71}, "structure": {"cell": {"a": 17.453, "b": 18.71, "c": 6.459}, "sites": [["Li", "16b", 0.0294, 0.2051, 0], ["Al", "16b", 0.0362, 0.4074, 0.266], ["H", "16b", 0.0311, 0.3473, 0.8466], ["H", "16b", 0.0908, 0.3043, 0.7181], ["Si", "8a", 0, 0, 0.3795], ["Si", "16b", 0.1035, 0.0334, 0.0099], ["O", "16b", 0.0083, 0.428, 0.0146], ["O", "16b", 0.0387, 0.3028, 0.7694], ["O", "16b", 0.0428, 0.0929, 0.9316], ["O", "16b", 0.0628, 0.3182, 0.2852], ["O", "16b", 0.0771, 0.0054, 0.2387], ["O", "16b", 0.1082, 0.4663, 0.3507]], "relaxed_in": "r²SCAN", "starting_structure": "a calculated one from the Open Quantum Materials Database"}, "ground_state": {"method": "r²SCAN", "program": "dft", "energy_above_hull_meV_per_atom": 16, "band_gap_eV": 5.55, "magnetic_order": "none"}, "notes_on_the_results": {"notes": ["Spin–orbit coupling doesn't change the gap in r²SCAN on this structure, and so is taken not to change HSE06's."], "on_the_method": {"known_error": "In our tests on 19 crystals other than halides to which it gave over 6 eV, HSE06 missed the measured gap, mostly an edge of absorption, by 0.65 eV on average, and was usually too narrow."}}, "run_times": {"this_property": ["HSE06 single point with band energies (46 atoms, 12 k-points, bands at 3 k-points): 58 s on 16 vCPUs (AMD EPYC).", "r²SCAN+SOC single point with band energies (46 atoms, 24 k-points, with a search for the band edges over many further k-points): 2.1 min on 16 vCPUs (AMD EPYC).", "Together these used 49 vCPU-minutes.", "Of these, the runs added for a study of the band edges with spin–orbit coupling (methods run: r²SCAN+SOC) used 34 vCPU-minutes.", "A calculation may also rest on runs that weren't added for it."]}}